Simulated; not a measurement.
{"formula": "Ca3SeS2", "space_group": "P-3m1", "property": "point defect", "of": {"defect": "Cl on S's site"}, "method": {"name": "HSE06 supercell at one k-point, with the atoms held where r²SCAN left them after a search in PBEsol, and corrected for its size", "program": "VASP 6.6.1, with our DFT code for the band gap and the permittivities, and pydefect 0.10.1 for the correction"}, "notes": ["Charges from +1 to −1 were calculated, in a supercell of 54 atoms whose images lie 12.2 Å apart. There, at one mean-value k-point, away from Γ, VASP relaxed ten defect structures with PBEsol, and then, with r²SCAN, the best at each charge that the defect held. A relaxation stops, often at its first step in the second functional, once it is predicted to gain under 4 meV more in the first or 8 meV in the second, and that gain is counted. One that runs out of steps may have up to 50 meV left. The size correction (after Kumagai and Oba) uses a static permittivity of 10.9 to 11.0 by axis.", "Only the nearest neighbours are listed, so longer bonds may be left out.", "The remaining notes are on the crystal's structure and ground state.", "The gap in r²SCAN is typically 20 to 30% too narrow, by our tests."], "caution": "Some of these results are doubtful; see the notes after them.", "values": {"host_band_gap_eV": 3.11, "stable_charges": [1, 0], "transition_levels": [{"charges": "+1/0", "above_valence_band_eV": 3.06, "below_conduction_band_eV": 0.05, "kind": "shallow donor"}]}, "structure": {"cell": {"a": 4.083, "c": 10.008}, "sites": [["Ca", "1a", 0, 0, 0], ["Ca", "2d", "1/3", "2/3", 0.3255], ["Se", "1b", 0, 0, 0.5], ["S", "2d", "1/3", "2/3", 0.8372]], "relaxed_in": "r²SCAN", "starting_structure": "a calculated one from the Open Quantum Materials Database"}, "ground_state": {"method": "r²SCAN", "program": "our DFT code", "energy_above_hull_meV_per_atom": 7, "magnetic_order": "none"}, "notes_on_the_results": {"notes": ["VASP then ran HSE06 on two of the defect's structures and on the perfect cell, with the atoms held. Those are the states that were stable in r²SCAN or might become so, and the hybrid hasn't tested any other charge. The valence-band top is the perfect cell's highest level, moved by r²SCAN's step from its k-point to the true top, and the gap of 3.1 eV is HSE06's by our DFT code.", "As the Fermi level rises through the gap, the defect's charge goes from +1 to 0. (+1/0) is shallow: no deeper state of its electron was found, and a hydrogen-like model with a calculated band mass of 0.42 free-electron masses binds it by roughly 0.047 eV. No negative state was found to be stable in the gap.", "Counting from the valence-band top, the study from r²SCAN's energies, in the same gap, has (+1/0) shallow, about 0.047 eV from the conduction-band bottom by a hydrogen-like model.", "At a charge of +1, it has 6 Ca at 2.99 Å, where S had 6 Ca at 2.87 Å.", "In HSE06 some of the charge is in a band at a charge of 0, so that state is left out.", "At a charge of −1 the extra electrons spread widely from each of the search's usual starting structures that settled in PBEsol, whose conduction band lies too low. So four distorted starting structures were relaxed again at a k-point where that band lies 0.56 eV higher. None gave a settled structure with those electrons localised in the gap. A DX centre isn't ruled out.", "These further numbers aren't settled. A state at a charge of 0 isn't counted, since some of the charge is in a band. If it is counted, then by HSE06's own states, at +1 and 0, (+1/0) lies 0.06 eV inside the conduction band. The energy of so spread an electron depends on the cell. At its one k-point, the perfect crystal's lowest empty level lies 0.33 eV above the conduction-band bottom, and the electron gains up to 0.10 eV by exchange with itself.", "A shallow level's depth isn't the hybrid's own, since the model takes its mass and permittivity from the study in r²SCAN. HSE06 often makes so wide a gap too narrow, by a few tenths of an eV or, in the widest, by over 2 eV, so levels may lie further from one edge or both than is given, and one just inside the true gap may be missed."], "on_the_method": {"known_error": "Twenty donors' levels were 0.13 eV from measured ones on average, but the eight deeper than 0.1 eV were 0.3 off and the worst 1.2."}}, "run_times": {"this_property": ["Our DFT code, r²SCAN single point (6 atoms, 72 k-points): 5 s on 4 vCPUs (Intel Xeon).", "Our DFT code, HSE06 single point (6 atoms, 72 k-points): 17 s on 16 vCPUs (AMD EPYC).", "Our DFT code, r²SCAN single point with band energies (6 atoms, 144 k-points, bands at 4 k-points): 5 s on 4 vCPUs (Intel Xeon).", "Our DFT code, r²SCAN DFPT Γ-point phonons, permittivity and Born charges with their ground state (6 atoms, 72 k-points, further k-points of its own for the field's response): 41 s on 4 vCPUs (Intel Xeon).", "pydefect, finite-size charge corrections, 10 runs: 2 to 3 s each on 4 vCPUs, summing to 21 s.", "Its runs, timed or not, include those on the perfect crystal, and the semilocal search for the defect's structures."]}}